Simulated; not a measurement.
{"material": "amorphous In₆₀Ga₁₇Zn₁₃W₁₀ oxide", "family": "amorphous oxide semiconductors", "design": {"base": "In", "second": "Zn", "second_percent": 13, "third": "Ga", "third_percent": 17, "fourth": "W", "fourth_percent": 10}, "nominal_atomic_percent": {"Ga": 6.58, "In": 23.21, "O": 61.32, "W": 3.87, "Zn": 5.03}, "method": "One cell of this glass, which learned potentials quenched from the melt and DFT then relaxed. One cell's values scatter about the glass's. Springs kept the hot anions from pairing. So fast a quench leaves more disorder than a real glass has, and the composition may really crystallise or unmix. VASP then calculated the cells in r²SCAN+rVV10 at one k-point, without spin. A cell counts as relaxed if no force is over 0.15 eV/Å. A learned potential proposes how the ions follow a strain or a field, and directions in which it slides are pinned. That can leave one cell's modulus a fifth too high. The moduli are Voigt's averages, an upper bound. Neighbours are counted within 1.32 times the cation's usual distance to its three nearest anions, and their means are over the cations. The mean bond length averages each kind of bond's median. The formation energy is from the elements' crystals and molecules, whose runs had their own cutoff and k-meshes, with no correction. The electrons' responses are plain r²SCAN's. ε∞ is from our DFT code, by perturbation theory on a 3×3×3 mesh, with the cells as VASP had relaxed them. The ions' part of κ is VASP's, with Born charges from a finite field at one k-point. The spectrum is VASP's, of independent electrons on a 3×3×3 mesh, with the empty bands raised by HSE06's shift. Tauc's line is fitted where α is 30,000 to 200,000 per cm, and no gap is given where it ends well below the cells' lowest transitions. The index is at 633 nm, from our DFT code's ε∞, with that spectrum's dispersion.", "check_against_measurements": {"summary": "Against measurements on dense films and bulk glasses of oxides and oxynitrides, this method's mean error, and its root-mean-square error in a change, were: density 1% low and 5% (45 cases); Young's modulus 18% low and 21% (29 cases); index 1% high and 3% (34 cases); dielectric constant κ 3% low and 37% (76 cases); Tauc gap 13% low and 23% (31 cases, and 1 with no value). Over amorphous materials of all sorts, they were 1% high and 2% for 50 bond lengths, and 1% high and 13% for 53 coordination numbers. No formation energy or thermal conductivity was compared. Those cases had ε∞ from VASP's finite field at one k-point, so the index and κ with our DFT code's ε∞ haven't been compared with measurements.", "properties": {"density": {"bar": "met", "least_change_taken_as_resolved": "12%"}, "Young's modulus": {"bar": "missed, with an error in a change of 21% (23% among films), against a bar of 11% and 64% for predicting no change", "least_change_taken_as_resolved": "26%"}, "refractive index": {"bar": "missed, with an error in a change of 4.1% among films, against a bar of 3.5% and 19% for predicting no change", "least_change_taken_as_resolved": "7%"}, "dielectric constant κ": {"bar": "missed, with an error in a change of 37% (45% among films), against a bar of 15% and 90% for predicting no change", "least_change_taken_as_resolved": "57%"}, "mean bond length": {"bar": "missed, with an error in a change of 2.7% among films, against a bar of 2% and 22% for predicting no change", "least_change_taken_as_resolved": "4%"}, "mean coordination number": {"bar": "missed, with an error in a change of 13% (15% among films), against a bar of 10% and 69% for predicting no change", "least_change_taken_as_resolved": "17%"}}}, "atoms_in_the_cell": {"Ga": 6, "In": 24, "O": 62, "W": 4, "Zn": 5}, "density_g_per_cm3": 6.46, "youngs_modulus_gpa": 88.148, "mean_coordination": 5.231, "mean_bond_length_angstrom": 2.084, "formation_energy_ev_per_atom": -1.845, "static_dielectric_constant": 13.003, "refractive_index": 2.09, "tauc_gap_ev": 2.749, "bulk_modulus_gpa": 80.899, "shear_modulus_gpa": 33.43, "electronic_dielectric_constant": 4.159, "hse06_gap_between_levels_at_gamma_ev": 2.633, "failures": [], "structure_from_the_learned_potential": {"cubic_cell_side_angstrom": 11.094, "positions_angstrom": {"Ga": [[2.361, 3.934, 4.581], [5.578, 3.02, 2.624], [4.012, 5.669, 9.62], [10.486, 4.117, 6.163], [4.141, 9.448, 2.129], [0.139, 4.998, 3.405]], "In": [[5.539, 8.855, 5.169], [5.383, 0.27, 7.726], [9.632, 9.147, 3.114], [10.308, 6.794, 8.146], [1.421, 10.502, 4.022], [4.796, 5.719, 5.219], [4.3, 0.846, 4.706], [1.815, 1.218, 6.52], [6.252, 7.875, 10.495], [1.889, 4.616, 7.872], [0.109, 10.617, 0.639], [2.96, 10.87, 9.908], [9.412, 1.143, 4.944], [0.919, 4.904, 0.429], [7.003, 4.963, 0.116], [1.705, 7.689, 9.961], [9.559, 7.005, 0.689], [8.398, 6.617, 4.801], [2.848, 8.669, 7.095], [3.825, 2.851, 10.733], [7.148, 5.925, 8.092], [0.373, 1.984, 9.392], [2.382, 1.802, 2.01], [3.903, 5.672, 1.717]], "O": [[5.895, 6.707, 1.142], [2.126, 1.468, 10.919], [4.777, 4.598, 3.351], [9.026, 4.68, 7.686], [6.627, 2.09, 7.488], [0.324, 5.606, 6.902], [4.528, 10.045, 0.372], [8.916, 8.714, 5.183], [3.974, 7.635, 5.696], [3.96, 1.663, 6.75], [8.923, 2.583, 3.464], [7.162, 4.036, 9.247], [3.449, 7.765, 2.397], [8.688, 10.917, 3.498], [2.762, 2.186, 4.11], [9.117, 2.742, 6.282], [5.821, 9.475, 3.06], [9.02, 4.892, 0.799], [9.796, 5.237, 4.596], [6.698, 8.882, 7.173], [6.893, 0.897, 0.995], [0.541, 3.627, 4.735], [6.388, 7.022, 4.489], [2.016, 5.481, 3.56], [10.913, 3.715, 2.03], [3.716, 3.93, 8.842], [7.974, 6.71, 10.159], [9.518, 8.972, 8.292], [9.195, 2.095, 8.995], [4.459, 2.073, 1.505], [8.525, 7.044, 6.958], [5.676, 10.776, 5.723], [2.773, 6.243, 11.054], [8.545, 7.368, 2.715], [1.54, 0.383, 8.389], [7.007, 9.443, 0.375], [2.764, 6.549, 8.449], [10.954, 6.685, 10.146], [4.789, 1.038, 9.887], [2.701, 10.415, 5.721], [0.498, 8.708, 3.695], [0.202, 0.467, 5.365], [5.996, 1.693, 3.809], [10.553, 0.189, 9.963], [0.984, 8.497, 8.06], [9.38, 1.897, 0.731], [4.039, 9.797, 8.43], [4.927, 4.656, 11.049], [9.986, 9.027, 1.071], [7.13, 3.58, 1.739], [0.841, 3.966, 9.729], [0.749, 2.865, 7.316], [0.203, 6.318, 1.884], [1.772, 9.483, 10.944], [0.726, 0.508, 2.321], [3.318, 10.833, 3.009], [6.896, 10.872, 9.255], [3.282, 4.462, 6.076], [5.43, 6.746, 9.045], [8.566, 10.985, 6.586], [6.041, 4.859, 6.657], [2.551, 3.869, 1.244]], "W": [[8.416, 9.246, 6.872], [8.146, 3.002, 7.975], [9.102, 3.198, 1.806], [6.137, 10.988, 10.884]], "Zn": [[6.911, 0.206, 2.979], [6.647, 7.736, 2.542], [1.614, 7.396, 2.877], [0.075, 10.12, 8.599], [4.824, 3.384, 7.208]]}}, "structure_relaxed_by_dft": {"cubic_cell_side_angstrom": 11.035, "positions_angstrom": {"Ga": [[2.393, 3.912, 4.533], [5.564, 2.978, 2.592], [3.98, 5.639, 9.583], [10.446, 4.095, 6.123], [4.11, 9.394, 2.09], [0.147, 4.978, 3.381]], "In": [[5.485, 8.794, 5.154], [5.363, 0.242, 7.682], [9.585, 9.103, 3.109], [10.27, 6.753, 8.08], [1.415, 10.421, 4.013], [4.808, 5.666, 5.199], [4.296, 0.809, 4.674], [1.825, 1.223, 6.463], [6.156, 7.883, 10.459], [1.889, 4.599, 7.809], [0.035, 10.65, 0.621], [2.941, 10.802, 9.86], [9.358, 1.138, 4.93], [0.892, 4.886, 0.413], [6.96, 4.959, 0.128], [1.676, 7.672, 9.926], [9.492, 6.989, 0.673], [8.362, 6.594, 4.78], [2.823, 8.572, 7.063], [3.782, 2.831, 10.676], [7.109, 5.942, 8.071], [0.346, 1.98, 9.308], [2.335, 1.781, 2.01], [3.85, 5.636, 1.738]], "O": [[5.831, 6.686, 1.14], [2.071, 1.448, 10.87], [4.754, 4.539, 3.344], [9.027, 4.686, 7.686], [6.57, 2.078, 7.465], [0.361, 5.607, 6.812], [4.525, 9.928, 0.315], [8.829, 8.698, 5.16], [3.936, 7.552, 5.657], [3.947, 1.631, 6.712], [8.894, 2.589, 3.446], [7.105, 4.054, 9.204], [3.413, 7.722, 2.379], [8.653, 10.877, 3.459], [2.747, 2.141, 4.107], [9.038, 2.757, 6.235], [5.777, 9.436, 3.05], [9.008, 4.84, 0.757], [9.743, 5.204, 4.568], [6.625, 8.81, 7.185], [6.902, 0.922, 0.993], [0.565, 3.6, 4.687], [6.351, 6.983, 4.462], [2.054, 5.46, 3.51], [10.892, 3.678, 2.007], [3.698, 3.899, 8.788], [7.901, 6.72, 10.131], [9.444, 8.913, 8.273], [9.124, 2.123, 8.963], [4.425, 2.022, 1.493], [8.477, 7.026, 6.914], [5.708, 10.712, 5.683], [2.746, 6.22, 11.005], [8.505, 7.317, 2.689], [1.554, 0.39, 8.332], [7.003, 9.413, 0.412], [2.74, 6.535, 8.401], [10.886, 6.64, 10.091], [4.77, 1.025, 9.848], [2.731, 10.325, 5.679], [0.47, 8.626, 3.764], [0.198, 0.437, 5.368], [5.988, 1.684, 3.811], [10.454, 0.191, 9.848], [0.949, 8.434, 7.993], [9.434, 1.816, 0.735], [4.021, 9.716, 8.386], [4.893, 4.623, 11.011], [9.947, 8.997, 1.067], [7.116, 3.543, 1.702], [0.855, 3.946, 9.657], [0.724, 2.857, 7.255], [0.188, 6.3, 1.882], [1.712, 9.465, 10.899], [0.681, 0.498, 2.344], [3.283, 10.786, 2.961], [6.904, 10.823, 9.202], [3.292, 4.426, 6.055], [5.378, 6.734, 8.999], [8.51, 10.958, 6.582], [6.071, 4.819, 6.627], [2.527, 3.841, 1.243]], "W": [[8.341, 9.213, 6.865], [8.085, 3.024, 7.924], [9.088, 3.152, 1.772], [6.138, 10.948, 10.826]], "Zn": [[6.865, 0.183, 2.966], [6.617, 7.708, 2.528], [1.588, 7.372, 2.878], [0.074, 10.068, 8.512], [4.826, 3.344, 7.174]]}}, "run_times": ["r²SCAN response to a field in our DFT code, 4 runs (101 atoms): 31 to 35 s each on one H100."]}